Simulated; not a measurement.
{"formula": "Ca4Al6CrO16", "space_group": "I-4", "property": "point defect", "of": {"defect": "Al vacancy", "site_is_one_of": [["Al", "2a", 0, 0, 0], ["Al", "2b", 0, 0, 0.5], ["Al", "8g", 0.0142, 0.2482, 0.7449]]}, "method": {"name": "r²SCAN supercell at one k-point, searched from several starting structures in PBEsol, corrected for its size, and set against HSE06's band edges", "program": "VASP 6.6.1, with our DFT code for the band edges and the permittivity, and pydefect 0.10.1 for the correction"}, "notes": ["Charges from +3 to −3 were calculated, in a supercell of 108 atoms whose images lie 13.1 Å apart. There, at one mean-value k-point, away from Γ, VASP relaxed 26 defect structures with PBEsol, and then, with r²SCAN, the best at each charge that the defect held. A relaxation stops, often at its first step in the second functional, once it is predicted to gain under 4 meV more in the first or 8 meV in the second, and that gain is counted. One that runs out of steps may have up to 50 meV left. The size correction (after Kumagai and Oba) uses a static permittivity of 7.9 to 8.2 by axis.", "Each charge's spin was chosen at a k-point that splits degenerate levels, and in PBEsol unless another came close there, so a higher one may be the true one. Only the nearest neighbours are listed, so longer bonds may be left out.", "The remaining notes are on the crystal's structure and ground state.", "In a chromate or an alkali metal's vanadate, the gap in r²SCAN can be too wide, as four were by 15 to 23% in our tests."], "caution": "Some of these results are doubtful; see the notes after them.", "structure": {"cell": {"a": 9.233, "c": 9.385}, "sites": [["Ca", "8g", 0.2078, 0.2608, 0.0246], ["Al", "2a", 0, 0, 0], ["Al", "2b", 0, 0, 0.5], ["Al", "8g", 0.0142, 0.2482, 0.7449], ["Cr", "2c", 0, 0.5, 0.25], ["O", "8g", -0.0135, 0.6446, 0.1493], ["O", "8g", 0.0229, 0.8419, 0.9042], ["O", "8g", 0.0692, 0.1484, 0.5963], ["O", "8g", 0.1481, 0.6647, 0.7039]], "relaxed_in": "r²SCAN", "starting_structure": "a calculated one from the Materials Project"}, "values": {"stable_charges": null, "transition_levels": null, "formation_energy_with_fermi_level_at_valence_band_top_eV": null, "formation_energy_with_fermi_level_in_mid_gap_eV": null}, "ground_state": {"method": "r²SCAN", "program": "our DFT code", "energy_above_hull_meV_per_atom": 22, "magnetic_order": "none"}, "notes_on_the_results": {"notes": ["The band edges are HSE06's, by our DFT code, 4.3 eV apart. Aligned by the mean electrostatic potential, HSE06's valence-band top lies 0.79 eV below r²SCAN's, and its conduction-band bottom 0.49 eV above r²SCAN's, whose gap is 2.98 eV with the supercell's settings. Unless it is said below, a deep level stays put while those edges move, so its depth changes by that edge's shift.", "The defect's levels aren't settled, since at a charge of 0 a run didn't finish or didn't settle, and at a charge of +3 and −1 the whole cell rearranged. Started from the same rearrangement, the perfect supercell falls by 0.10 eV in PBEsol, so at the search's rough settings the crystal itself isn't stable.", "The study goes on without counting those runs of the defect, so none of the numbers below is settled. As the Fermi level rises through the gap, the defect's charge goes from +3 to +2, then +1, then 0, then −1, then −2, then −3. (+3/+2) lies 0.03 eV above the valence-band top and 4.23 eV below the conduction-band bottom. (+2/+1) lies 1.05 eV above the valence-band top and 3.21 eV below the conduction-band bottom. (+1/0) lies 2.36 eV above the valence-band top and 1.90 eV below the conduction-band bottom. (0/−1) lies 2.88 eV above the valence-band top and 1.38 eV below the conduction-band bottom. (−1/−2) lies 3.08 eV above the valence-band top and 1.18 eV below the conduction-band bottom. (−2/−3) lies 3.15 eV above the valence-band top and 1.11 eV below the conduction-band bottom.", "At a charge of −3, its 4 nearest O (at first 1.73 Å away) move about 0.25 Å outwards. At a charge of −2, with one unpaired electron and 88% of the atoms' spin on four O, its 4 nearest O (at first 1.73 Å away) move about 0.1 Å outwards. At a charge of −1, with two unpaired electrons and 92% of the atoms' spin on four O, its 4 nearest O (at first 1.73 Å away) move about 0.05 Å inwards. At a charge of 0, with one unpaired electron and 91% of the atoms' spin on two O, one O atom nearby moves 1.0 Å, and then has 1 O at 1.46 Å, while one other O atom moves 1.0 Å. At a charge of +1, its 4 nearest O (at first 1.73 Å away) move about 0.2 Å inwards, and 4 atoms have between them formed 2 O–O bonds of 1.46 Å.", "Formation energy, not settled: 5.57 eV with the Fermi level in mid-gap (2.36 eV at the valence-band top and 2.13 eV at the conduction-band bottom), under the conditions of growth that favour the defect most, with a chemical potential, counted from the element at 0 K, of −6.75 eV for Al, in equilibrium with O₂ gas at 1000 K and 1 bar, solid CaAl₂O₄ from the Materials Project and solid Ca₅Al₆O₁₄ from the Materials Project. Under the conditions that favour it least, it costs 0.74 eV more. These energies put the crystal 22 meV per atom above its competing phases of other formulas, which is within the functional's error, so it is taken as level with them, which narrows the chemical potentials' range or fixes them.", "At a charge of 0 the defect can capture a hole from the valence-band top, which frees 2.36 eV. Its luminescence isn't settled, since its levels aren't, so these numbers are only for information. The atoms then move, by 8.0 amu^½ Å in mass-weighted distance, and give 2.11 eV to phonons, so the emission peaks at 0.25 eV. Of that relaxation, 0.37 eV is the correction for the cell's size, mostly for the ions' polarisation beyond it. The motion and its forces are only those within the cell. By the forces that set off that motion, the phonons' mean energy is 19 meV, and so the Huang–Rhys factor is 111. That makes the band 0.47 eV wide at half its height in the cold, and 0.80 eV at 300 K. The two states' parabolas cross 0.01 eV up, which is the classical barrier to capture without light. Any error in HSE06's gap passes into these energies.", "At a charge of +3, +1, 0 and −1 at least one starting structure didn't settle, or rearranged the whole cell, and is left out. It didn't settle on every site, so a lower one may have been missed. At a charge of −1 or above, the vacancy's holes can bond the anions around it in many ways. So further starting structures brought those anions together, or moved one towards the empty site. The most promising new structures, if any, were also relaxed in r²SCAN, and count where it finds them clearly lower. A still lower one isn't ruled out. That near the valence-band top, and at so high a charge, (+3/+2) may not lie in the gap at all, given the error of the correction for the cell's size.", "These further numbers aren't settled. States at a charge of +3 and −1 aren't counted, since the whole cell rearranged. If they are counted, then by r²SCAN's own states, at +3, +2, +1, 0, −1, −2 and −3, (+3/+2) lies 0.77 eV above the valence-band top, (+1/−1) lies 1.90 eV below the conduction-band bottom and (−1/−3) lies 0.88 eV below the conduction-band bottom. A rearranged cell's energy may include the 0.10 eV that the perfect supercell gains too."], "on_the_method": {"known_error": "This sort of defect wasn't checked systematically, but donors' levels deeper than 0.1 eV were 0.4 eV from measured ones on average, and anion vacancies' 0.6 eV; formation energies were 0.5 eV off for Schottky and Frenkel pairs, nearly all in halides, and a like calculation of neutral oxygen vacancies was 0.8 eV off."}}, "run_times": {"this_property": ["Our DFT code, r²SCAN single point (27 atoms, 3×3×3 k-mesh): 8 s on 4 vCPUs (Intel Xeon 6975P-C).", "Our DFT code, HSE06 single point (27 atoms, 16 k-points): 74 s on 16 vCPUs (Intel Xeon).", "Our DFT code, r²SCAN single point with band energies (27 atoms, 4×4×4 k-mesh, bands at 4 k-points): 24 s on 4 vCPUs (Intel Xeon).", "Our DFT code, r²SCAN DFPT Γ-point phonons, permittivity and Born charges with their ground state (27 atoms, 3×3×3 k-mesh, further k-points of its own for the field's response): 52 s on 16 vCPUs (AMD EPYC).", "pydefect, finite-size charge corrections, 29 runs: 2 to 3 s each on 4 vCPUs, summing to 64 s.", "Its runs, timed or not, include those on the perfect crystal, and any on an element, but not those behind its hull of competing phases."]}}